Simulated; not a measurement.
{"formula": "Ti2IrPd", "space_group": "Fm-3m", "property": "relaxed structure and formation energy", "method": {"name": "r²SCAN", "program": "dft", "known_error": "On alloys and other crystals with few anions or none in our tests, it missed measured formation enthalpies by 0.05 eV per atom and volumes by 1.5% on average. Its competing phases and elements may have used any of our builds. Put on one zero, their energies agreed within 0.13 meV per atom in nine of ten, but about one magnetic run in fifty ended in another state."}, "notes": ["A learned potential took the relaxation's first steps, and DFT finished it. No distortion of lower symmetry was looked for, except any that an order of spins or orbitals brings, so the crystal may be unstable against one.", "The values with spin–orbit coupling rest on a further run, with no atom moved. All the others leave it out.", "The hull is built from a list of measured and predicted phases of these elements, in the same method. Most of those were relaxed by a learned potential and then loosely by DFT, which in a few left the potential's cell as it was.", "In our tests the cohesive energies of 22 transition metals missed by 0.4 eV per atom on average, and a compound carries its elements' errors in proportion.", "The states at the Fermi level are averaged over about 0.1 eV.", "The formation energy is relative to ω-Ti (lower in r²SCAN than its usual form), fcc Ir and fcc Pd (ferromagnetic in r²SCAN, unlike the real metal; the moments lower that metal by about 10 meV per Pd atom).", "Our list of phases has no other structure of this formula, so none was compared."], "values": {"formation_energy_eV_per_atom": -0.717, "energy_above_hull_meV_per_atom": 58, "cohesive_energy_eV_per_atom": 5.87, "band_gap_eV": 0.0, "states_at_fermi_level_per_eV_per_atom": 0.88, "unenhanced_sommerfeld_coefficient_mJ_per_K2_per_mol_of_atoms": 2.07, "density_g_per_cm3": 10.74, "volume_Å3_per_atom": 15.24, "magnetic_order": "none", "formation_energy_with_spin_orbit_eV_per_atom": -0.719, "band_gap_with_spin_orbit_eV": 0.0, "states_at_fermi_level_with_spin_orbit_per_eV_per_atom": 0.84, "dimensions_of_bonding": 3, "is_polar": false, "nearest_neighbours_Å": {"Ti–Ir": 2.71, "Ti–Pd": 2.71}, "neighbours": {"Ti": "4 Pd at 2.71 Å, 4 Ir at 2.71 Å and 6 Ti at 3.12 Å", "Ir": "8 Ti at 2.71 Å and 6 Pd at 3.12 Å", "Pd": "8 Ti at 2.71 Å and 6 Ir at 3.12 Å"}, "lowest_mixture_of_other_formulas": [{"formula": "Ti2Ir", "space_group": "I4/mmm", "share_of_atoms": 0.375, "formation_energy_eV_per_atom": -0.781, "structure_is_by_analogy": true}, {"formula": "TiPd2", "space_group": "Immm", "share_of_atoms": 0.375, "formation_energy_eV_per_atom": -0.649, "structure_is_from": "the Materials Project"}, {"formula": "TiIr", "space_group": "Cmmm", "share_of_atoms": 0.25, "formation_energy_eV_per_atom": -0.957, "structure_is_from": "OQMD"}], "energy_above_that_mixture_meV_per_atom": 58}, "structure": {"cell": {"a": 6.248}, "sites": [["Ti", "8c", 0.25, 0.25, 0.25], ["Ir", "4a", 0, 0, 0], ["Pd", "4b", 0.5, 0.5, 0.5]], "relaxed_in": "r²SCAN", "before_relaxation": {"source": "a calculated one from the Alexandria database", "space_group": "Fm-3m", "cell": {"a": 6.282}, "sites": [["Ti", "8c", 0.25, 0.25, 0.25], ["Ir", "4a", 0, 0, 0], ["Pd", "4b", 0.5, 0.5, 0.5]]}}, "notes_on_the_results": {"notes": ["The relaxed crystal is itself among the listed phases, one built by analogy with a form of Ti₂NiIr.", "No lower state came from starting with parallel or opposed spins. The first, coarse run had moments, which died in the relaxation."]}, "run_times": {"relaxation_and_ground_state": ["The learned potential PET-MAD, first guess at the structure, which DFT may not use (4 atoms): 11 s on 4 vCPUs (AMD EPYC).", "r²SCAN single point, 15 runs: from 5 s (4 atoms, 8×8×8 k-mesh, light settings) to 18 s (8 atoms, 256 k-points, spin-polarised, light settings) on 4 vCPUs (Intel Xeon), summing to 2.4 min.", "r²SCAN relaxation, 3 runs (4 atoms, 4 steps): from 10 s (15×15×15 k-mesh) to 13 s (9×9×9 k-mesh, spin-polarised) on 4 vCPUs (Intel Xeon), summing to 34 s.", "r²SCAN single point with band energies (4 atoms, 9×9×9 k-mesh, bands at 132 k-points): 7 s on 4 vCPUs (Intel Xeon).", "r²SCAN single point with density of states (4 atoms, 13×13×13 k-mesh): 9 s on 4 vCPUs (Intel Xeon).", "r²SCAN+SOC single point with density of states (4 atoms, 13×13×13 k-mesh): 10 s on 16 vCPUs (Intel Xeon).", "Together these used 16 vCPU-minutes."]}}